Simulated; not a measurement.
{"material": "Hf0.75Zr0.25O2 with Sr on 6.25% of the cation sites and compensating vacancies on 3.12% of the O sites, stress-free", "series": ["Fluorite oxides with 2 Sr on cation sites and 2 anion vacancies, in a cell of 32 formula units, stress-free: the host changes", "Hf0.75Zr0.25O2 with n Sr on cation sites and n anion vacancies, in a cell of 32 formula units, stress-free: the number n changes", "Hf0.75Zr0.25O2 with 2 X on cation sites and 2 anion vacancies, in a cell of 32 formula units, stress-free: the element X changes"], "method": "Plane-wave PAW DFT in our DFT code, with static nuclei, in a neutral periodic cell of 32 formula units, Hf23Zr7Sr2O62. Structures were searched with the learned potential PET-MAD, which also proposed the steps, and relaxed on r²SCAN+rVV10's forces at the k-point (¼, ¼, ¼). Values in r²SCAN, PBEsol and LDA are each relaxed again in that functional, on its own lattice, and HSE06's are single points on the r²SCAN+rVV10 structures. Energies, gaps and charges are taken on four k-points that include Γ, after a search for lower electronic states, which also tries spin in the main method, and in the others if the gap is narrow. A gap is between the last filled and the first empty level there, a defect's included. The smooth cutoff is centred at 570 eV, or 510 eV in HSE06. The cell's edges are free and its angles held. The polar phase's long axis is a, its polar and spacer layers alternate along b, and its polar axis is c. Space groups are those of the pure oxides. The starting state was tested for a plateau by relaxing its atoms further, towards 0.001 eV/Å, and then its cell if they moved, and any fall of over 0.5 meV per formula unit was kept. The reversed states and any minimum on a route weren't tested so. The cations are in one fixed quasi-random arrangement. Coordinations are Hoppe's effective ones, with their weighted bond lengths. The dopants' and vacancies' sites aren't searched again in the reversed state, so it can differ in energy. Uniform reversal is a climbing elastic band on which the rows of anions along c are held in step, as is the ions' net shift along a and b. The atoms are otherwise free. A barrier is its top over the starting state. That top wasn't tested for a second unstable direction, so a lower way may lie beside it. The polarisation is half the charge that a reversal moves along c, by Berry phases. Those phases, and the images' and the reversed state's energies, are at (¼, ¼, ¼). The steepest slope is the field along c at which the band's own path would run downhill throughout. Nothing is relaxed in a field, so it only estimates the intrinsic coercive field. Real films switch by nuclei and moving walls, at lower fields. The free path holds no atoms, and its barrier depends on the cell's size. It was searched with PET-MAD, on which its way between the saddles rests. The other methods have only the saddle that is highest in the main one.", "known_errors": ["The checks against measurements give mean differences, for r²SCAN+rVV10 unless another method is named. Our marks were set beforehand. A value's is in brackets, and changes between compositions or stresses have to be within 50% of their size, with 80% going the right way.", "The polarisation by the tetragonal route, against spontaneous ones inferred from Y-doped HfO2 films: 12% off on 3 values (mark 20%). This met our marks.", "That polarisation, against √3 times the remanent one of (111) HfO2 films with Ce, Y or Zr: 2.1 times as large on 5 values (mark 20%); the changes are 46% off; 2 of 2 go the right way. This missed our marks. A remanent value counts only the part of a film that is polar and switches.", "The steepest slope of a uniform reversal's energy against its polarisation, on the route where it's least, against the coercive fields along c of (111) HfO2 films with Ce, Y or Zr: 7.7 times as large on 5 values (mark 50%). This missed our marks. Films switch by nuclei and moving walls.", "Barriers have no measured values. Other dopants weren't checked, nor the effects of vacancies or strain.", "VASP's r²SCAN+rVV10 differs by 4% on 22 barriers (of 74 meV per formula unit on average).", "In undoped crystals, on 24 barriers (of 106 meV per formula unit on average), the differences from the RPA are 5% for r²SCAN+rVV10, 7% for r²SCAN, 5% for PBEsol, 9% for LDA and 12% for HSE06.", "The free path is searched twice, the second time harder, and the lower sound one is kept. ", "Our DFT code warns that the Berry phases' mesh is coarse, but 2×2×4 k-points changed 15 polarisations by 0.3% at most.", "Another quasi-random arrangement of the dopants changed 48 uniform barriers by 11% on average, and 37 meV per formula unit at most."], "doubts": ["Some of these results are doubtful; see the notes after them."], "starting_state": {"r²SCAN+rVV10": {"a_b_c_A": [5.266, 5.031, 5.102], "volume_per_cation_site_A3": 33.8, "by_element": {"Sr": {"coordination": 6.1, "bond_A": 2.449, "bader_charge_e": 1.59}, "Hf": {"coordination": 6.6, "bond_A": 2.127, "bader_charge_e": 2.72}, "Zr": {"coordination": 6.3, "bond_A": 2.129, "bader_charge_e": 2.67}, "O": {"coordination": 3.3, "bond_A": 2.13, "bader_charge_e": -1.36}}, "mean_anion_shifts_from_fluorite_A": {"tetragonal_along_a": 0.345, "polar_along_c": 0.28, "antipolar_along_c": 0.282}}, "gap_eV": {"r²SCAN+rVV10": 3.98, "HSE06": 5.09}}, "uniform_reversal": {"by the tetragonal structure": {"motion": "The threefold oxygens go back through their fluorite sites, and the same layers end polar.", "barrier_meV_per_formula_unit": {"r²SCAN+rVV10": 69.0, "r²SCAN": 66.4, "PBEsol": 61.4, "HSE06": 61.1}, "polarisation_uC_per_cm2": {"r²SCAN+rVV10": 41.8, "r²SCAN": 40.4, "PBEsol": 42.3}, "steepest_slope_as_a_field_there_and_back_MV_per_cm": {"r²SCAN+rVV10": [14.6, 8.7], "r²SCAN": [13.8, 8.2], "PBEsol": [13.5, 8.3]}, "reversed_state's_energy_meV_per_formula_unit": {"r²SCAN+rVV10": 68.2, "r²SCAN": 64.8, "PBEsol": 59.7}, "r²SCAN+rVV10": {"tetragonal_minimum": "a distorted one, in which only 27% of the Hf and Zr that could have eight bonds keep them", "anions'_mean_travel_against_the_cations_A": 0.463, "effective_charge_of_an_anion_over_that_travel_e": -1.96, "images": {"charge_switched_uC_per_cm2": [0.0, 7.0, 15.7, 24.5, 32.6, 40.6, 47.8, 52.3, 58.0, 64.8, 71.7, 77.9, 83.6], "energy_meV_per_formula_unit": [0.0, 10.3, 28.6, 40.3, 34.6, 20.5, 12.1, 19.1, 36.0, 54.0, 65.8, 69.1, 68.2], "largest_force_left_eV_per_A": 0.05}}, "top": {"r²SCAN+rVV10": {"a_b_c_A": [5.231, 5.086, 5.108], "volume_per_cation_site_A3": 33.97, "by_element": {"Sr": {"coordination": 6.5, "bond_A": 2.403, "bader_charge_e": 1.59}, "Hf": {"coordination": 6.4, "bond_A": 2.124, "bader_charge_e": 2.72}, "Zr": {"coordination": 6.5, "bond_A": 2.141, "bader_charge_e": 2.69}, "O": {"coordination": 3.3, "bond_A": 2.135, "bader_charge_e": -1.36}}, "mean_anion_shifts_from_fluorite_A": {"tetragonal_along_a": 0.291, "polar_along_c": -0.149, "antipolar_along_c": -0.131}}, "gap_eV": {"r²SCAN+rVV10": 4.07, "HSE06": 5.19}}}, "with the layers changing roles": {"motion": "The spacer layers turn polar as the polar ones turn into spacers. Halfway is the Pbcn structure, or the tetragonal one where the antipolar shift vanishes.", "barrier_meV_per_formula_unit": {"r²SCAN+rVV10": 66.7, "r²SCAN": 61.5, "PBEsol": 60.9, "HSE06": 57.9}, "polarisation_uC_per_cm2": {"r²SCAN+rVV10": 45.9, "r²SCAN": 43.3, "PBEsol": 46.0, "LDA": 48.8}, "steepest_slope_as_a_field_there_and_back_MV_per_cm": {"r²SCAN+rVV10": [7.7, 3.0], "r²SCAN": [6.9, 2.8], "PBEsol": [6.0, 2.4], "LDA": [7.7, 1.9]}, "reversed_state's_energy_meV_per_formula_unit": {"r²SCAN+rVV10": 56.6, "r²SCAN": 52.8, "PBEsol": 54.2, "LDA": 59.0}, "antipolar_shift_near_halfway_A": {"r²SCAN+rVV10": 0.07, "r²SCAN": 0.09, "PBEsol": 0.07, "LDA": 0.08}, "r²SCAN+rVV10": {"anions'_mean_travel_against_the_cations_A": 0.509, "effective_charge_of_an_anion_over_that_travel_e": -1.96, "images": {"charge_switched_uC_per_cm2": [0.0, 0.9, 3.9, 5.6, 9.9, 16.7, 24.9, 36.6, 51.9, 69.7, 69.6, 81.8, 91.7], "energy_meV_per_formula_unit": [0.0, 0.3, 2.2, 5.8, 11.3, 20.6, 31.9, 42.0, 52.7, 66.7, 66.8, 60.8, 56.6], "largest_force_left_eV_per_A": 0.08}}, "top": {"r²SCAN+rVV10": {"a_b_c_A": [5.236, 5.092, 5.11], "volume_per_cation_site_A3": 34.05, "by_element": {"Sr": {"coordination": 6.7, "bond_A": 2.447, "bader_charge_e": 1.59}, "Hf": {"coordination": 6.3, "bond_A": 2.122, "bader_charge_e": 2.73}, "Zr": {"coordination": 6.1, "bond_A": 2.119, "bader_charge_e": 2.68}, "O": {"coordination": 3.2, "bond_A": 2.128, "bader_charge_e": -1.36}}, "mean_anion_shifts_from_fluorite_A": {"tetragonal_along_a": 0.304, "polar_along_c": -0.1, "antipolar_along_c": 0.161}}, "gap_eV": {"r²SCAN+rVV10": 4.19, "HSE06": 5.31}}}, "across the cation planes": {"motion": "The threefold oxygens go on through a plane of cations, by the Pbcm structure. That moves charge the opposite way to the other two routes.", "barrier_meV_per_formula_unit": {"r²SCAN+rVV10": 135.1, "r²SCAN": 144.2, "PBEsol": 135.7, "LDA": 134.7, "HSE06": 158.3}, "polarisation_uC_per_cm2": {"r²SCAN+rVV10": 62.4, "r²SCAN": 63.8, "PBEsol": 62.8, "LDA": 62.7}, "steepest_slope_as_a_field_there_and_back_MV_per_cm": {"r²SCAN+rVV10": [17.8, 17.7], "r²SCAN": [18.4, 18.3], "PBEsol": [18.1, 18.0], "LDA": [18.4, 18.5]}, "reversed_state's_energy_meV_per_formula_unit": {"r²SCAN+rVV10": -3.5, "r²SCAN": -3.4, "PBEsol": -2.6, "LDA": -3.3}, "r²SCAN+rVV10": {"anions'_mean_travel_against_the_cations_A": 0.674, "effective_charge_of_an_anion_over_that_travel_e": -2.02, "images": {"charge_switched_uC_per_cm2": [0.0, 7.1, 17.0, 29.5, 44.7, 61.8, 79.8, 95.8, 108.5, 118.1, 124.9], "energy_meV_per_formula_unit": [0.0, 8.1, 40.6, 84.9, 121.7, 135.1, 120.3, 80.6, 35.7, 4.4, -3.5], "largest_force_left_eV_per_A": 0.04}}, "top": {"r²SCAN+rVV10": {"a_b_c_A": [5.298, 4.984, 5.037], "volume_per_cation_site_A3": 33.25, "by_element": {"Sr": {"coordination": 6.4, "bond_A": 2.486, "bader_charge_e": 1.6}, "Hf": {"coordination": 6.1, "bond_A": 2.112, "bader_charge_e": 2.71}, "Zr": {"coordination": 6.0, "bond_A": 2.12, "bader_charge_e": 2.66}, "O": {"coordination": 3.0, "bond_A": 2.109, "bader_charge_e": -1.36}}, "mean_anion_shifts_from_fluorite_A": {"tetragonal_along_a": 0.339, "polar_along_c": 0.606, "antipolar_along_c": 0.607}}, "gap_eV": {"r²SCAN+rVV10": 3.96, "HSE06": 5.0}}}}, "easiest_uniform_route": {"r²SCAN+rVV10": "with the layers changing roles", "r²SCAN": "with the layers changing roles", "PBEsol": "with the layers changing roles or by the tetragonal structure (within 2 meV)", "HSE06": "with the layers changing roles"}, "lowest_free_path_found": {"search": "PET-MAD relaxed 14 paths, towards 3 reversed states. The one that was kept, by its r²SCAN+rVV10 top, began as the route across the cation planes, taken by single rows of oxygen. It has 7 high summits in PET-MAD, of which r²SCAN+rVV10 refined 1.", "barrier_meV_per_formula_unit": {"r²SCAN+rVV10": 21.9, "r²SCAN": 27.1, "PBEsol": 24.3, "LDA": 22.4, "HSE06": 32.8}, "PET-MAD": {"deepest_well_on_the_way_under_both_polar_states_meV_per_formula_unit": 20}, "r²SCAN+rVV10": {"barrier_eV_per_cell": 0.7, "barrier_over_the_lowest_uniform_one": 0.33, "rows_of_oxygen_at_the_top": {"under a fifth of the way": 4, "on their way": 2, "over four fifths of the way": 2}}, "top": {"r²SCAN+rVV10": {"a_b_c_A": [5.25, 5.0, 5.098], "volume_per_cation_site_A3": 33.46, "by_element": {"Sr": {"coordination": 6.1, "bond_A": 2.461, "bader_charge_e": 1.6}, "Hf": {"coordination": 6.6, "bond_A": 2.126, "bader_charge_e": 2.72}, "Zr": {"coordination": 6.4, "bond_A": 2.135, "bader_charge_e": 2.67}, "O": {"coordination": 3.3, "bond_A": 2.129, "bader_charge_e": -1.36}}, "mean_anion_shifts_from_fluorite_A": {"tetragonal_along_a": 0.339, "polar_along_c": 0.491, "antipolar_along_c": 0.497}}, "gap_eV": {"r²SCAN+rVV10": 4.28, "HSE06": 5.39}}}, "changes": {"from": "Hf0.75Zr0.25O2, stress-free", "the barrier to uniform reversal by the tetragonal structure, in meV per formula unit": {"r²SCAN+rVV10": -4.4, "r²SCAN": -6.1, "PBEsol": -7.7, "HSE06": -8.6, "methods_agree_on_the_sign": "yes among these, but there is no value in LDA"}, "the barrier to uniform reversal with the layers changing roles, in meV per formula unit": "Not compared, as the two cases' bands pass by different structures halfway.", "the barrier to uniform reversal across the cation planes, in meV per formula unit": {"r²SCAN+rVV10": -22.7, "r²SCAN": -27.4, "PBEsol": -25.6, "LDA": -22.4, "HSE06": -32.4, "methods_agree_on_the_sign": "yes"}, "the barrier on the lowest free path found, in meV per formula unit": {"r²SCAN+rVV10": -36.8, "r²SCAN": -36.2, "PBEsol": -33.8, "LDA": -35.3, "methods_agree_on_the_sign": "yes"}, "the polarisation that reverses by the tetragonal structure, in μC/cm²": {"r²SCAN+rVV10": -12.0, "r²SCAN": -11.7, "PBEsol": -12.1, "methods_agree_on_the_sign": "yes among these, but there is no value in LDA"}, "the polarisation that reverses across the cation planes, in μC/cm²": {"r²SCAN+rVV10": -5.4, "r²SCAN": -5.1, "PBEsol": -4.5, "LDA": -4.4, "methods_agree_on_the_sign": "yes"}}, "r²SCAN+rVV10_structure_at_the_top_with_the_layers_changing_roles": {"cell_A": [[10.471, 0.0, 0.0], [0.0, 10.184, 0.0], [0.0, 0.0, 10.219]], "fractional_positions": {"Sr": "0.9930 0.9828 0.0124; 0.2556 0.4903 0.2629", "Hf": "0.0110 0.0027 0.5273; 0.9922 0.2695 0.7794; 0.0193 0.4883 0.5195; 0.9856 0.7589 0.2859; 0.2416 0.9963 0.7636; 0.2360 0.2217 0.0004; 0.2646 0.2633 0.5265; 0.2427 0.4937 0.7871; 0.2619 0.7578 0.5222; 0.5010 0.0160 0.0310; 0.4904 0.2445 0.2811; 0.4922 0.2649 0.7815; 0.5039 0.5227 0.0127; 0.5102 0.4962 0.5276; 0.4912 0.7635 0.2860; 0.4946 0.7508 0.7657; 0.7384 0.0065 0.2712; 0.7477 0.0166 0.7629; 0.7555 0.2462 0.0177; 0.7632 0.2686 0.5305; 0.7498 0.5122 0.7833; 0.7546 0.7490 0.0358; 0.7633 0.7638 0.5318", "Zr": "0.9764 0.2521 0.2741; 0.0109 0.5004 0.0313; 0.0155 0.7321 0.7493; 0.2293 0.9966 0.2779; 0.2657 0.7640 0.0332; 0.5094 0.9996 0.5317; 0.7335 0.5046 0.2813", "O": "0.1540 0.1028 0.1243; 0.0664 0.1001 0.3622; 0.1745 0.1043 0.6061; 0.1114 0.1257 0.8600; 0.0911 0.3542 0.1433; 0.1302 0.3521 0.4122; 0.1165 0.3706 0.6564; 0.1388 0.3652 0.9013; 0.1675 0.6031 0.0860; 0.0812 0.6168 0.3844; 0.1633 0.6221 0.6368; 0.0820 0.5899 0.8601; 0.1190 0.8427 0.1625; 0.1387 0.8706 0.4085; 0.1115 0.8751 0.6474; 0.1572 0.8560 0.8853; 0.3970 0.1715 0.1173; 0.3258 0.1515 0.3675; 0.4189 0.1492 0.6298; 0.3549 0.1213 0.8759; 0.4012 0.3762 0.4125; 0.3617 0.3904 0.6587; 0.3843 0.3786 0.9145; 0.4132 0.6562 0.1306; 0.3439 0.6612 0.3815; 0.4139 0.6409 0.6254; 0.3550 0.6315 0.8810; 0.3588 0.9094 0.1477; 0.3905 0.8978 0.4032; 0.3634 0.8828 0.6527; 0.4269 0.8760 0.9056; 0.6378 0.1389 0.1414; 0.5783 0.0978 0.3741; 0.6631 0.1225 0.6199; 0.6026 0.1342 0.8854; 0.5259 0.4004 0.1628; 0.6435 0.3627 0.3985; 0.6124 0.3751 0.6553; 0.6401 0.3922 0.9064; 0.6555 0.6122 0.1286; 0.5798 0.6088 0.3783; 0.6629 0.6218 0.6344; 0.6097 0.6445 0.8865; 0.6007 0.8814 0.1485; 0.6427 0.8646 0.4038; 0.6143 0.8789 0.6627; 0.7179 0.9052 0.9183; 0.8786 0.1373 0.1377; 0.8222 0.1491 0.3826; 0.9180 0.1512 0.6263; 0.8534 0.1452 0.8730; 0.8241 0.3807 0.1506; 0.8883 0.3946 0.4017; 0.8628 0.3951 0.6566; 0.8875 0.3921 0.9023; 0.9104 0.6373 0.1345; 0.8230 0.6540 0.3750; 0.9131 0.6412 0.6118; 0.8522 0.6676 0.8750; 0.8470 0.8716 0.1640; 0.8898 0.8911 0.4114; 0.8683 0.8886 0.6691"}}, "notes_on_the_results": {"doubts": ["In LDA, the reversed state of the route by the tetragonal structure relaxed to a structure nearer to the tetragonal phase. It ended 0.37 Å rms from the pure tetragonal phase, with 3 atoms over 0.7 Å from its sites, and 23% of the way to the antipolar phase.", "In r²SCAN+rVV10 the band with the layers changing roles turns sharply at its highest image, which thus wasn't climbing when the band ended. So that barrier is only that image's height, and may be no saddle's."]}, "run_times": ["tighter r²SCAN+rVV10 relaxations of the phases in our DFT code, 12 runs (94 atoms): 63 to 167 s each on 8 vCPUs (AMD EPYC 9755, Intel Xeon Platinum 8124M).", "one route's r²SCAN+rVV10 relaxations and elastic bands in our DFT code, with starts and steps from PET-MAD, 4 runs (94 atoms): 851 to 2,082 s each on 8 vCPUs (AMD EPYC 9755).", "a search for paths with PET-MAD, and its r²SCAN+rVV10 saddles in our DFT code, 2 runs (94 atoms): 1,349 to 2,620 s each on 16 vCPUs (AMD EPYC 9755).", "r²SCAN+rVV10 single points in our DFT code, with a search for lower electronic states and Bader charges (94 atoms): 2,560 s on 8 vCPUs (AMD EPYC 9755).", "the phases, bands and saddle relaxed again in r²SCAN, in our DFT code, with steps from PET-MAD (94 atoms): 4,567 s on 8 vCPUs (AMD EPYC 9755).", "tighter r²SCAN relaxations of the phases in our DFT code (94 atoms): 278 s on 8 vCPUs (AMD EPYC 9755).", "r²SCAN single points in our DFT code, with a search for lower electronic states (94 atoms): 1,006 s on 8 vCPUs (AMD EPYC 9755).", "the phases, bands and saddle relaxed again in PBEsol, in our DFT code, with steps from PET-MAD (94 atoms): 2,753 s on 8 vCPUs (AMD EPYC 9755).", "tighter PBEsol relaxations of the phases in our DFT code (94 atoms): 251 s on 8 vCPUs (AMD EPYC 9755).", "PBEsol single points in our DFT code, with a search for lower electronic states (94 atoms): 226 s on 8 vCPUs (AMD EPYC 9755).", "the phases, bands and saddle relaxed again in LDA, in our DFT code, with steps from PET-MAD (94 atoms): 1,909 s on 8 vCPUs (AMD EPYC 9755).", "tighter LDA relaxations of the phases in our DFT code (94 atoms): 224 s on 8 vCPUs (AMD EPYC 9755).", "LDA single points in our DFT code, with a search for lower electronic states (94 atoms): 202 s on 8 vCPUs (AMD EPYC 9755).", "HSE06 single points in our DFT code, with a search for lower electronic states, 3 runs (94 atoms): 14 to 70 s each on one H100.", "r²SCAN+rVV10 single points in our DFT code, with a search for lower electronic states and Berry phases (94 atoms): 2,820 s on 8 vCPUs (AMD EPYC 9755).", "r²SCAN single points in our DFT code, with a search for lower electronic states and Berry phases (94 atoms): 2,459 s on 8 vCPUs (AMD EPYC 9755).", "PBEsol single points in our DFT code, with a search for lower electronic states and Berry phases (94 atoms): 952 s on 8 vCPUs (AMD EPYC 9755).", "LDA single points in our DFT code, with a search for lower electronic states and Berry phases (94 atoms): 486 s on 8 vCPUs (AMD EPYC 9755).", "r²SCAN+rVV10 single points in our DFT code, with a search for lower electronic states, 2 runs (94 atoms): 262 to 377 s each on 8 vCPUs (AMD EPYC 9755)."]}